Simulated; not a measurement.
{"formula": "AgNiO2", "space_group": "P6_3/mmc", "property": "relaxed structure and formation energy", "method": {"name": "r²SCAN", "program": "dft", "known_error": "On oxides and halides in our tests, it missed measured formation enthalpies by 0.07 eV per atom and volumes by 1% on average. Its competing phases and elements may have used any of our builds. Put on one zero, their energies agreed within 0.13 meV per atom in nine of ten, but about one magnetic run in fifty ended in another state."}, "notes": ["A learned potential took the relaxation's first steps, and DFT finished it. No distortion of lower symmetry was looked for, except any that an order of spins or orbitals brings, so the crystal may be unstable against one.", "The hull is built from a list of measured and predicted phases of these elements, in the same method. Most of those were relaxed by a learned potential and then loosely by DFT, which in a few left the potential's cell as it was.", "In our tests the cohesive energies of 22 transition metals missed by 0.4 eV per atom on average, and a compound carries its elements' errors in proportion.", "The states at the Fermi level are averaged over about 0.1 eV.", "The formation energy is relative to fcc Ag, ferromagnetic fcc Ni and O₂ molecules.", "Without a U, r²SCAN can turn an insulating oxide or halide with moments into a metal.", "r²SCAN can give a metal moments that are too large, or that the real one lacks, and can choose the wrong order."], "caution": "Some of these results are doubtful; see the notes after them.", "structure": {"cell": {"a": 2.924, "c": 12.223}, "sites": [["Ag", "2c", "1/3", "2/3", 0.25], ["Ni", "2a", 0, 0, 0], ["O", "4f", "1/3", "2/3", 0.0797]], "relaxed_in": "r²SCAN", "before_relaxation": {"source": "a calculated one from the Materials Project", "space_group": "P6_3/mmc", "cell": {"a": 2.999, "c": 12.315}, "sites": [["Ag", "2c", "1/3", "2/3", 0.25], ["Ni", "2a", 0, 0, 0], ["O", "4f", "1/3", "2/3", 0.0819]]}}, "values": {"formation_energy_eV_per_atom": -0.805, "energy_above_hull_meV_per_atom": 0, "cohesive_energy_eV_per_atom": 4.11, "band_gap_eV": 0.0, "states_at_fermi_level_per_eV_per_atom": 0.38, "unenhanced_sommerfeld_coefficient_mJ_per_K2_per_mol_of_atoms": 0.9, "density_g_per_cm3": 7.29, "volume_Å3_per_atom": 11.31, "magnetic_order": "ferromagnetic", "kind_of_order_is_decided_in_this_method": true, "net_moment_μB_per_formula_unit": 1.0, "dimensions_of_bonding": 3, "is_polar": false, "nearest_neighbours_Å": {"Ni–O": 1.95, "Ag–O": 2.08}, "neighbours": {"Ag": "2 O at 2.08 Å (180° apart) and 6 Ag at 2.92 Å", "Ni": "6 O at 1.95 Å [NiO₆ octahedron, angles 83 to 97°]", "O": "3 Ni at 1.95 Å and 1 Ag at 2.08 Å"}, "shortest_distances_of_other_pairs_Å": {"Ni–Ni": 2.92, "Ag–Ni": 3.49}, "lowest_mixture_of_other_formulas": [{"formula": "Ag3Ni2O4", "space_group": "P6_3/mmc", "share_of_atoms": 0.562, "formation_energy_eV_per_atom": -0.692, "structure_is_from": "the Materials Project"}, {"formula": "AgNi2O4", "space_group": "P2/m", "share_of_atoms": 0.438, "formation_energy_eV_per_atom": -0.85, "structure_is_from": "our own calculations"}], "energy_above_that_mixture_meV_per_atom": -44}, "measured": ["Measured on NiAgO2 (R-3m): volume 11.45 Å³/atom (diffraction)."], "notes_on_the_results": {"notes": ["Through its 6 O, Ni shares edges with 6 Ni. That count leaves out Ag.", "Another structure of this formula, one from the Materials Project in space group C2/m, lies 1 meV per atom below the crystal, which counts as a tie, and has nearly the same volume.", "The relaxed crystal is itself among the listed phases, one from the Materials Project, and the Materials Project or the COD lists a sample in its space group.", "The Ni ions lie on a symmetry axis and, by a rough count from the net moment, may have their d level partly filled, and no run started from a Jahn–Teller distortion that alternates from ion to ion. So r²SCAN could have missed a gap that needs such a distortion, or an order of the orbitals or charges."]}, "run_times": {"relaxation_and_ground_state": ["r²SCAN single point, 16 runs: from 5 s (8 atoms, 128 k-points, spin-polarised) to 3.5 min (32 atoms, 108 k-points, spin-polarised, light settings) on 4 vCPUs, summing to 11 min.", "r²SCAN relaxation, 3 runs (spin-polarised): from 11 s (8 atoms, 441 k-points, 6 steps) to 2.1 min (16 atoms, 578 k-points, 4 steps) on 4 vCPUs, summing to 2.8 min.", "r²SCAN single point with band energies, 2 runs (8 atoms, 1,156 k-points, spin-polarised): 18 s (bands at 34 k-points) and 77 s (bands at 216 k-points) on 4 vCPUs.", "Together these used 60 vCPU-minutes."]}}